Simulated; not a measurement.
{"formula": "PaPt2Al", "space_group": "P6_3/mmc", "property": "Bader charges", "method": {"name": "r²SCAN, with Bader's analysis of the density", "program": "our DFT code", "known_error": "In our tests on over 100 crystals, our DFT code's and VASP's mean charges of an element differed by 0.01 e in the median, and by about 0.3 e at most, in perchlorates, where our DFT code's match a calculation with all the electrons."}, "notes": ["A Bader charge is not an oxidation state: in a salt it's usually smaller, and in an alloy it also counts how the atoms share the space.", "Our own script averages the atoms' charges, and gives any maximum of the density on a bond between two like atoms of a non-metal or metalloid to those atoms.", "Electrons between the atoms, as in an electride, count as an atom's unless the density has a maximum there.", "The values leave out spin–orbit coupling.", "The remaining notes are on the crystal's structure and ground state.", "Few compounds of Pa have been made, so a missing competing phase is likelier than usual.", "DFT can miss strong correlation in the 5f bands of protactinium, so the real states at the Fermi level may be quite different."], "values": {"mean_charges_e": {"Pa": 1.92, "Pt": -1.88, "Al": 1.83}, "mean_basin_volumes_Å3": {"Pa": 19.4, "Pt": 24.4, "Al": 7.4}}, "structure": {"cell": {"a": 4.376, "c": 9.12}, "sites": [["Pa", "2c", "1/3", "2/3", 0.25], ["Pt", "4f", "1/3", "2/3", 0.5837], ["Al", "2a", 0, 0, 0]], "relaxed_in": "r²SCAN", "starting_structure": "a calculated one from the Alexandria database"}, "ground_state": {"method": "r²SCAN", "program": "our DFT code", "energy_above_hull_meV_per_atom": 0, "magnetic_order": "none"}, "run_times": {"this_property": ["Our DFT code, r²SCAN single point with Bader charges (8 atoms, 726 k-points): 36 s on 4 vCPUs (Intel Xeon)."]}}